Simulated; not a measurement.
{"formula": "Cu2(PO4)(OH)", "space_group": "P2_1/c", "property": "a calculation that gave no result", "of": {"calculation": "Bader's analysis"}, "method": {"name": "Bader's analysis, for the crystal as relaxed in r²SCAN+U (U = 3 eV on Cu)", "program": "dft"}, "notes": ["The remaining notes are on the crystal's structure and ground state.", "In our tests on ten oxides and oxychlorides of divalent Cu, the gap in r²SCAN with a U missed measured ones by 0.4 eV on average, and was from 1.0 too narrow to 0.4 too wide.", "r²SCAN+U can choose the wrong magnetic order, or give one to a crystal that really has none."], "structure": {"cell": {"a": 5.887, "b": 8.387, "c": 9.98, "beta": 126.25}, "sites": [["Cu", "4e", 0.1493, 0.126, 0.1376], ["Cu", "4e", 0.2513, 0.0018, 0.5018], ["H", "4e", 0.4331, 0.2101, 0.4225], ["P", "4e", 0.2272, 0.7483, 0.2334], ["O", "4e", 0.0675, 0.6161, 0.6027], ["O", "4e", 0.1334, 0.5879, 0.1341], ["O", "4e", 0.1498, 0.7493, 0.8546], ["O", "4e", 0.3748, 0.1034, 0.376], ["O", "4e", 0.4546, 0.2291, 0.6721]], "relaxed_in": "r²SCAN+U (U = 3 eV on Cu)", "starting_structure": "a measured one from the Crystallography Open Database"}, "ground_state": {"method": "r²SCAN+U", "program": "dft", "energy_above_hull_meV_per_atom": 0, "magnetic_order": "antiferromagnetic"}, "notes_on_the_results": {"notes": ["The DFT code has no result, since this run didn't finish."]}, "run_times": {"this_calculation": ["r²SCAN+U single point with Bader charges, stopped by an error, 2 runs (72 atoms, 60 k-points, spin-polarised): 12 to 15 min each on 16 vCPUs (AMD EPYC).", "r²SCAN+U single point with Bader charges, stopped by an error (72 atoms, 60 k-points, spin-polarised): 22 min on 32 vCPUs (Intel Xeon).", "Together these used 19 vCPU-hours."]}}